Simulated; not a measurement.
{"material": "amorphous SiO₂/largely crystalline HfO₂ with an oxide layer of 75% Ti and 25% Sr", "family": "dipole layers between amorphous silica and largely crystalline hafnia", "design": {"dopant": "Ti", "codopant": "Sr", "share": 25}, "added_cations_1e14_per_cm2": {"Sr": 1.81, "Ti": 5.44}, "method": "Learned potentials made this structure. NEP89 quenched the two films, and PET-MAD relaxed them, and then, with every mass set to 25 u, melted the middle of the stack at 5000 K, held it at 3200 K for 4.5 ps, cooled it to 1400 K in 9 ps and then to 100 K, and relaxed it. r²SCAN at 500 eV (PAW, Γ point, dipole correction) then relaxed it for up to 12 steps, towards 0.12 eV/Å. Atoms tagged 0 stayed where the potentials put them, and those tagged 2 moved as one body. The undoped stacks' and crystalline oxides' values were calculated beforehand in the DFT code, with the same PAW files. A threshold shift is the vacuum step of a blank, which is the same stack with a layer of HfO₂, less this stack's.", "check_against_measurements": "This method missed its check: for six elements, differences between mean shifts were 0.32 V off, where 0.25 was allowed and predicting no change gives 0.44. That supports a large change's direction, and not its size. The other quantities are unchecked. Measured with Sr alone, in other stacks: the most negative of five caps of unknown dose (Kirsch et al., Applied Physics Letters, 2008), whose shifts were 0.25 to 0.6 V in size (Sivasubramani et al., VLSI Symposium 2007). Measured with Ti alone, in other stacks: about +0.25 V for 1 nm of its oxide (Maeng et al., Applied Physics Letters 96, 082905, 2010).", "limits": "There is no silicon channel, gate metal or fixed charge, and the layer was put at the interface by hand. The potentials have no explicit long-range electrostatics. PET-MAD's energies favour large dipoles more than r²SCAN's do, so it probably exaggerates differences between layers. The slab's free faces can set its gap. The melt's height is fixed by an assumed volume for each oxide, which the added thickness mostly repeats.", "note": "This is one small glass. Its step scatters from glass to glass by 0.6 to 1.2 V, depending on the layer, so only the mean of many is a prediction. A state's shares are as the DFT code divides it among the atoms, and another division would give other shares.", "zero_of_the_shifts": "The blank only adds HfO₂ to HfO₂, which should shift nothing, yet its vacuum step lies 0.26 ± 0.05 V from that of the stack with no layer, for an unknown cause. So the zero of these shifts is unsure by about that much, and those from the blank were mostly more negative than the measured ones.", "threshold_shift_of_all_cells_V": {"mean": -0.443, "standard_error": 0.079, "cells": 128, "mean_from_the_stack_with_no_layer": -0.178}, "r2SCAN": {"vacuum_step_hafnia_less_silica_eV": -0.746, "slab_gap_eV": 3.644, "highest_filled_state_shares": {"O": 0.95, "Si": 0.0, "Hf": 0.05, "Ti": 0.0, "Sr": 0.0}, "lowest_empty_state_shares": {"O": 0.19, "Si": 0.01, "Hf": 0.01, "Ti": 0.79, "Sr": 0.0}, "threshold_shift_V": -0.649, "largest_force_left_eV_per_angstrom": 0.084, "dopants": {"Sr": {"effective_coordination_number": 6.67, "oxygen_bond_angstrom": 2.595, "share_of_its_oxygens_on_Si": 0.43, "share_of_its_oxygens_on_Hf": 0.57}, "Ti": {"effective_coordination_number": 4.48, "oxygen_bond_angstrom": 1.868, "share_of_its_oxygens_on_Si": 0.36, "share_of_its_oxygens_on_Hf": 0.41}}, "Si_O_Si_bridges": 42, "oxygens_on_one_Si": 12, "O_O_bonds": 0}, "structure_from_the_learned_potentials": {"cell_angstrom": [10.5, 10.5, 29.0], "elements": "O O Si O Si O O O O O Si Si O O O O O O O Si O O Si O O O O O Si O O O O Si O Si O Si O O Si O O O Si O O O Si O Si Si Si Si Si O O O O O O O O O Si Si Si Si O Si O Si O O O Hf O O O O O O O Hf Hf O O O O O Hf Hf O O O O O O Hf Hf O O Hf O Hf O O Hf Hf O Hf Hf O O Hf O Hf O O Hf O O O O O O Hf O Hf O O Hf O O O Hf O Hf Hf O O Hf Hf O Ti O O Sr Ti O O Ti O O O O O O Ti O O O O Ti Sr Ti", "tags": "1110110010000111110001001100101010111010100110110100000000110000011111112122121211122221112122111121111112211221122212222121222211221112112221121111111111111111111111", "positions_angstrom": [[0.408, 1.056, 12.62], [10.25, 4.735, 9.572], [2.365, 0.429, 9.466], [2.556, 7.418, 8.721], [0.376, 1.944, 11.294], [5.71, 0.639, 18.156], [2.048, 0.667, 7.894], [3.734, 3.728, 5.961], [1.687, 9.513, 9.871], [0.396, 8.59, 7.677], [4.088, 7.032, 8.371], [5.14, 9.681, 6.842], [4.251, 5.845, 7.284], [0.883, 5.795, 11.68], [4.995, 0.302, 12.254], [6.371, 3.546, 14.975], [0.09, 7.409, 9.886], [2.244, 4.784, 9.581], [7.866, 5.01, 7.572], [4.957, 4.532, 6.645], [5.914, 10.472, 8.044], [8.31, 10.451, 9.253], [1.022, 4.642, 8.535], [4.654, 8.32, 7.581], [6.573, 1.421, 10.463], [6.106, 9.348, 10.234], [7.579, 8.41, 7.872], [7.849, 2.363, 8.311], [5.361, 3.429, 16.214], [9.134, 9.117, 5.8], [6.146, 3.285, 17.673], [1.551, 3.405, 7.623], [7.148, 4.25, 9.995], [1.189, 8.236, 9.025], [2.526, 6.888, 14.695], [10.127, 6.043, 10.594], [3.601, 7.249, 12.127], [7.139, 3.821, 8.391], [1.766, 8.936, 13.253], [9.204, 5.132, 5.429], [1.959, 4.633, 11.164], [6.347, 9.361, 5.766], [3.873, 10.435, 6.169], [3.466, 4.808, 11.735], [2.995, 7.916, 13.5], [7.524, 7.031, 5.685], [5.977, 5.78, 11.863], [1.47, 1.548, 10.183], [2.306, 0.413, 6.311], [3.94, 0.51, 9.897], [7.704, 5.474, 6.023], [7.001, 9.549, 8.867], [0.225, 5.644, 5.816], [2.143, 3.384, 6.081], [7.676, 8.526, 6.247], [5.615, 3.677, 7.862], [6.231, 4.824, 5.617], [2.024, 1.841, 5.577], [4.68, 6.525, 9.796], [9.366, 1.979, 10.608], [0.423, 7.21, 5.36], [0.58, 5.734, 7.41], [1.295, 9.807, 5.645], [1.266, 4.502, 5.252], [0.193, 8.676, 6.085], [4.469, 6.109, 11.365], [7.391, 5.009, 11.439], [8.058, 1.493, 9.72], [8.628, 6.091, 11.152], [2.866, 1.643, 15.935], [4.378, 8.645, 14.003], [5.38, 0.29, 10.688], [9.231, 6.875, 21.914], [10.208, 1.637, 18.05], [7.481, 9.627, 23.687], [5.734, 8.338, 23.307], [3.819, 8.513, 19.618], [2.236, 4.355, 21.724], [9.34, 3.972, 18.416], [3.985, 1.945, 23.746], [1.767, 2.794, 15.656], [5.795, 8.652, 17.969], [3.584, 8.703, 16.489], [9.238, 3.096, 23.312], [0.483, 0.511, 22.213], [5.739, 4.346, 21.727], [0.487, 1.945, 23.741], [3.997, 3.172, 19.483], [2.5, 6.449, 17.722], [7.331, 3.34, 19.823], [9.232, 8.339, 23.306], [9.017, 7.481, 19.758], [3.978, 9.629, 23.681], [7.482, 7.187, 23.734], [3.89, 0.722, 20.023], [2.643, 0.97, 17.473], [4.329, 4.674, 16.443], [0.538, 2.599, 20.435], [7.483, 5.756, 22.207], [7.383, 9.906, 18.497], [7.263, 8.518, 19.976], [9.326, 9.674, 13.875], [5.573, 7.314, 19.671], [0.279, 5.38, 16.423], [1.81, 8.593, 19.972], [3.98, 7.189, 23.733], [3.983, 4.384, 23.679], [2.185, 1.972, 19.506], [0.126, 10.212, 17.524], [0.479, 9.63, 23.678], [3.982, 5.758, 22.207], [7.478, 4.885, 18.338], [7.451, 6.032, 20.115], [7.487, 1.943, 23.748], [3.984, 0.511, 22.219], [0.485, 4.386, 23.675], [3.597, 4.906, 18.387], [5.737, 9.597, 21.729], [2.234, 6.877, 21.909], [5.738, 3.093, 23.314], [2.236, 1.625, 21.925], [1.75, 9.015, 18.014], [5.733, 6.871, 21.917], [0.478, 7.13, 20.133], [2.231, 9.601, 21.723], [9.235, 4.35, 21.724], [2.236, 3.097, 23.31], [5.736, 1.622, 21.932], [4.053, 9.847, 18.09], [8.753, 6.611, 18.021], [9.234, 1.626, 21.928], [7.485, 0.508, 22.22], [9.386, 9.211, 18.784], [1.889, 3.642, 18.244], [6.344, 10.34, 14.797], [2.232, 8.341, 23.303], [4.042, 5.933, 20.119], [5.712, 2.146, 19.507], [0.482, 5.76, 22.202], [7.488, 4.383, 23.682], [9.227, 9.6, 21.727], [9.215, 2.45, 19.759], [0.23, 3.457, 16.962], [0.484, 7.19, 23.729], [0.555, 10.22, 13.883], [1.113, 3.371, 11.777], [5.653, 5.969, 18.199], [5.475, 7.04, 15.934], [4.727, 10.42, 14.005], [7.852, 4.138, 12.706], [7.65, 0.846, 19.945], [8.116, 4.267, 14.625], [4.425, 2.126, 16.032], [1.041, 0.057, 19.821], [9.231, 5.854, 14.396], [7.744, 5.238, 16.286], [8.495, 10.35, 16.775], [7.8, 7.926, 15.594], [2.012, 7.64, 16.527], [0.646, 0.177, 15.616], [9.475, 3.261, 15.247], [3.107, 0.617, 14.664], [0.137, 8.046, 16.303], [8.016, 9.62, 15.149], [0.976, 4.822, 14.14], [9.318, 6.586, 16.101]]}, "structure_after_r2SCAN": {"cell_angstrom": [10.5, 10.5, 29.0], "elements": "O O Si O Si O O O O O Si Si O O O O O O O Si O O Si O O O O O Si O O O O Si O Si O Si O O Si O O O Si O O O Si O Si Si Si Si Si O O O O O O O O O Si Si Si Si O Si O Si O O O Hf O O O O O O O Hf Hf O O O O O Hf Hf O O O O O O Hf Hf O O Hf O Hf O O Hf Hf O Hf Hf O O Hf O Hf O O Hf O O O O O O Hf O Hf O O Hf O O O Hf O Hf Hf O O Hf Hf O Ti O O Sr Ti O O Ti O O O O O O Ti O O O O Ti Sr Ti", "tags": "1110110010000111110001001100101010111010100110110100000000110000011111112122121211122221112122111121111112211221122212222121222211221112112221121111111111111111111111", "positions_angstrom": [[0.451, 1.076, 12.573], [10.259, 4.726, 9.573], [2.375, 0.425, 9.46], [2.556, 7.418, 8.721], [0.396, 1.961, 11.255], [5.83, 0.617, 17.965], [2.048, 0.667, 7.894], [3.734, 3.728, 5.961], [1.687, 9.516, 9.865], [0.396, 8.59, 7.677], [4.088, 7.032, 8.371], [5.14, 9.681, 6.842], [4.251, 5.845, 7.284], [0.917, 5.802, 11.645], [5.022, 0.344, 12.22], [6.484, 3.532, 14.801], [0.094, 7.408, 9.875], [2.263, 4.816, 9.546], [7.866, 5.01, 7.572], [4.957, 4.532, 6.645], [5.914, 10.472, 8.044], [8.314, 10.45, 9.235], [1.022, 4.642, 8.535], [4.654, 8.32, 7.581], [6.585, 1.429, 10.434], [6.113, 9.354, 10.232], [7.579, 8.41, 7.872], [7.849, 2.363, 8.311], [5.471, 3.416, 16.029], [9.134, 9.117, 5.8], [6.258, 3.265, 17.482], [1.551, 3.405, 7.623], [7.146, 4.263, 9.971], [1.189, 8.236, 9.025], [2.61, 6.872, 14.561], [10.142, 6.046, 10.586], [3.605, 7.23, 11.995], [7.139, 3.821, 8.391], [1.821, 8.921, 13.129], [9.204, 5.132, 5.429], [1.992, 4.643, 11.126], [6.347, 9.361, 5.766], [3.873, 10.435, 6.169], [3.507, 4.781, 11.689], [3.048, 7.909, 13.373], [7.524, 7.031, 5.685], [6.01, 5.766, 11.846], [1.495, 1.565, 10.153], [2.306, 0.413, 6.311], [3.949, 0.5, 9.872], [7.704, 5.474, 6.023], [7.001, 9.549, 8.867], [0.225, 5.644, 5.816], [2.143, 3.384, 6.081], [7.676, 8.526, 6.247], [5.615, 3.677, 7.862], [6.231, 4.824, 5.617], [2.024, 1.841, 5.577], [4.738, 6.499, 9.753], [9.386, 1.989, 10.576], [0.423, 7.21, 5.36], [0.58, 5.734, 7.41], [1.295, 9.807, 5.645], [1.266, 4.502, 5.252], [0.193, 8.676, 6.085], [4.511, 6.079, 11.312], [7.427, 5.016, 11.396], [8.074, 1.491, 9.707], [8.631, 6.125, 11.103], [2.969, 1.641, 15.793], [4.457, 8.613, 13.834], [5.393, 0.305, 10.659], [9.352, 6.809, 21.716], [10.302, 1.625, 17.903], [7.602, 9.561, 23.489], [5.855, 8.272, 23.11], [3.945, 8.48, 19.429], [2.357, 4.289, 21.526], [9.468, 3.975, 18.295], [4.106, 1.879, 23.548], [1.875, 2.791, 15.52], [5.913, 8.626, 17.79], [3.704, 8.685, 16.319], [9.359, 3.03, 23.114], [0.604, 0.445, 22.015], [5.86, 4.28, 21.529], [0.608, 1.879, 23.543], [4.133, 3.141, 19.296], [2.631, 6.436, 17.572], [7.435, 3.322, 19.642], [9.353, 8.273, 23.108], [9.137, 7.453, 19.586], [4.1, 9.563, 23.484], [7.604, 7.121, 23.536], [4.013, 0.674, 19.831], [2.764, 0.967, 17.319], [4.436, 4.658, 16.26], [0.659, 2.571, 20.27], [7.604, 5.69, 22.009], [7.494, 9.877, 18.319], [7.382, 8.488, 19.796], [9.373, 9.636, 13.699], [5.697, 7.287, 19.489], [0.386, 5.36, 16.302], [1.946, 8.542, 19.774], [4.101, 7.123, 23.535], [4.104, 4.318, 23.481], [2.311, 1.952, 19.357], [0.22, 10.204, 17.384], [0.6, 9.564, 23.48], [4.103, 5.692, 22.009], [7.597, 4.855, 18.164], [7.574, 5.999, 19.928], [7.608, 1.877, 23.55], [4.105, 0.445, 22.022], [0.606, 4.32, 23.477], [3.724, 4.878, 18.216], [5.858, 9.531, 21.531], [2.355, 6.811, 21.712], [5.859, 3.027, 23.116], [2.357, 1.559, 21.727], [1.857, 9.009, 17.83], [5.854, 6.805, 21.719], [0.6, 7.104, 19.946], [2.352, 9.535, 21.526], [9.357, 4.284, 21.526], [2.357, 3.031, 23.112], [5.857, 1.556, 21.734], [4.183, 9.838, 17.924], [8.875, 6.585, 17.852], [9.355, 1.56, 21.73], [7.606, 0.442, 22.022], [9.494, 9.176, 18.608], [2.006, 3.626, 18.102], [6.395, 10.278, 14.75], [2.353, 8.275, 23.105], [4.156, 5.907, 19.928], [5.843, 2.115, 19.321], [0.603, 5.694, 22.004], [7.609, 4.317, 23.484], [9.348, 9.534, 21.529], [9.33, 2.439, 19.613], [0.341, 3.443, 16.855], [0.605, 7.124, 23.531], [0.588, 10.184, 13.762], [1.137, 3.385, 11.726], [5.773, 5.939, 18.024], [5.603, 7.023, 15.769], [4.787, 10.389, 13.95], [7.957, 4.11, 12.596], [7.762, 0.822, 19.76], [8.248, 4.239, 14.507], [4.535, 2.112, 15.826], [1.168, 0.025, 19.646], [9.368, 5.817, 14.251], [7.846, 5.243, 16.114], [8.598, 10.348, 16.614], [7.919, 7.907, 15.457], [2.13, 7.635, 16.381], [0.702, 0.164, 15.472], [9.6, 3.239, 15.14], [3.161, 0.566, 14.563], [0.254, 8.029, 16.116], [8.103, 9.594, 15.012], [1.124, 4.788, 14.064], [9.45, 6.57, 15.953]]}, "run_times": ["melt and quench of 2 cells with the learned potential PET-MAD, 64 runs (166 atoms): 2,059 to 6,243 s each on 4 vCPUs (AMD EPYC, Intel Xeon).", "r²SCAN relaxation, 128 runs (166 atoms): 95 to 902 s each on 16 vCPUs (AMD EPYC, Intel Xeon).", "HSE06 single point, 4 runs (166 atoms): 474 to 616 s each on 16 vCPUs (AMD EPYC)."]}